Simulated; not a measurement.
{"formula": "Bi2MnTiO6", "space_group": "Pm", "property": "magnetocrystalline anisotropy and orbital moments", "method": {"name": "r²SCAN with spin–orbit coupling, in the projected form, by second variation", "program": "dft", "known_error": "On insulators with first-row d³ or high-spin d⁵ ions in our tests, it missed the measured anisotropy by up to 0.35 meV per magnetic atom. On eight of those in the DFT code, second variation missed by up to 0.13 meV, which was half of that crystal's measured value, and gave the wrong sign for one with a tiny anisotropy. r²SCAN has no unique form for spins that can tilt. On 60 random magnets with small cells, in the DFT code but with older PAW data and coarser k-meshes, the spin–orbit part in its multicollinear form, which we trust less, differed from the projected form's by a median of 21%, and had the other sign for 6. In the projected form, second variation came within 10% of self-consistent runs for 56 of the 58 of those that had both."}, "notes": ["With so heavy an element, second variation can be a third off a self-consistent result.", "None of the insulators with first-row d³ or high-spin d⁵ ions that we set against measurement had a measured anisotropy over 0.3 meV per magnetic atom. Where the calculated one was larger, PBE and r²SCAN have differed by as much as a factor of two or three.", "The anisotropy is for 0 K, and includes the dipolar energy. We haven't tested the orbital moments against measurements.", "An element's sites are numbered as they come in the structure.", "The remaining notes are on the crystal's structure and ground state.", "In our tests on oxides, the gap in r²SCAN with a U missed measured ones by 0.5 eV on average, and was about as often too wide as too narrow.", "With spin–orbit coupling a gap in r²SCAN+U is usually too narrow, so it needn't be nearer the real one than the gap without.", "r²SCAN+U can choose the wrong magnetic order, or give one to a crystal that really has none."], "values": {"anisotropy_constant_MJ_per_m3": 0.5, "anisotropy_energy_meV_per_magnetic_atom": 0.45, "easy_axis": "[0.35 0 1]", "direction_is_clear_of_the_known_error": true, "orbital_moments_μB": {"spins along [0.35 0 1]": {"Mn": 0.0, "O1": 0.002}, "spins along [4 0 −1]": {"Mn": 0.003, "O1": -0.005}}}, "structure": {"cell": {"a": 4.911, "b": 5.429, "c": 5.43, "beta": 92.76}, "sites": [["Bi", "1a", 0, 0, 0], ["Bi", "1b", 0.0248, 0.5, 0.5374], ["Mn", "1a", 0.4445, 0, 0.5689], ["Ti", "1b", 0.4206, 0.5, 0.0874], ["O", "1a", 0.8473, 0, 0.6255], ["O", "1b", 0.7814, 0.5, 0.1084], ["O", "2c", 0.2894, 0.2669, 0.3243], ["O", "2c", 0.2864, 0.2593, 0.8407]], "relaxed_in": "r²SCAN+U (U = 1.7 eV on Mn and 1.4 eV on Ti)", "starting_structure": "a calculated one from the Alexandria database"}, "ground_state": {"method": "r²SCAN+U", "program": "dft", "energy_above_hull_meV_per_atom": 37, "magnetic_order": "antiferromagnetic"}, "notes_on_the_results": {"notes": ["In the calculated order, spins are opposed in all of the Mn–Mn pairs at 4.91 Å and in all at 5.43 Å. The real crystal's pattern can be another.", "Spin–orbit coupling is added to the collinear state by second variation. In r²SCAN the spin moments within atomic spheres are Mn ±3.95, O1 ±0.05 μB. This calculation leaves out the U, so its moments and gap differ from the ground state's. Without spin–orbit coupling, and on a rough k-mesh, the gap is about 1.2 eV.", "The easiest direction is [0.35 0 1]. Spins along [4 0 −1] cost 0.45 meV per magnetic atom more, and along b, the hardest, 0.46. The barrier between the first two is K = 0.50 MJ/m³.", "In meV per magnetic atom, the energy along [4 0 −1] less that along [0.35 0 1] is made of +0.44 from spin–orbit coupling in second variation and +0.01 from the dipolar fields between the atoms (without a sample's shape). Half the change in each element's spin–orbit energy is Bi +0.29, Mn +0.21, Ti +0.00, O +0.00. That splits what two elements cause together equally between them, and would add up to the first part if second order were exact.", "Orbital moments are means over a site's atoms, projected on orthogonalised (Löwdin) atomic orbitals, in second variation, and positive where parallel to the atom's spin.", "The dipolar part is summed over the spin density of the run without spin–orbit coupling. It leaves out each atom's field on itself, taking an atom to be all the points that lie nearest to it.", "In its projected form, r²SCAN sees the spin density only along the direction that is being tested, so a tilt of the spins away from that direction has no exchange field.", "The finest k-mesh has 288 points, with a smearing of 0.05 eV. The directions are compared by their free energies at that smearing. The PAW data and the cutoff, of 594 eV, are the defaults of the DFT code."]}, "run_times": {"this_property": ["r²SCAN single point (20 atoms, 36 k-points, spin-polarised): 40 s on 4 vCPUs (Intel Xeon).", "NumPy and SciPy, dipolar sum over the spin density: 20 s on 4 vCPUs (Intel Xeon).", "r²SCAN single point with force-theorem magnetic anisotropy, continued from the converged state (20 atoms, 36 k-points, 288-point k-mesh for the non-self-consistent bands, spin-polarised): 7.2 min on 4 vCPUs (Intel Xeon).", "Together these used 33 vCPU-minutes."]}}